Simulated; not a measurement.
{"material": "amorphous SiO₂/largely crystalline HfO₂ with an oxide layer of 50% Ce and 50% Li", "family": "dipole layers between amorphous silica and largely crystalline hafnia", "design": {"dopant": "Li", "codopant": "Ce", "share": 50}, "added_cations_1e14_per_cm2": {"Ce": 3.63, "Li": 3.63}, "method": "Learned potentials made this structure. NEP89 quenched the two films, and PET-MAD relaxed them, and then, with every mass set to 25 u, melted the middle of the stack at 5000 K, held it at 3200 K for 4.5 ps, cooled it to 1400 K in 9 ps and then to 100 K, and relaxed it. r²SCAN at 500 eV (PAW, Γ point, dipole correction) then relaxed it for up to 12 steps, towards 0.12 eV/Å. Atoms tagged 0 stayed where the potentials put them, and those tagged 2 moved as one body. The undoped stacks' and crystalline oxides' values were calculated beforehand in the DFT code, with the same PAW files. A threshold shift is the vacuum step of a blank, which is the same stack with a layer of HfO₂, less this stack's.", "check_against_measurements": "This method missed its check: for six elements, differences between mean shifts were 0.32 V off, where 0.25 was allowed and predicting no change gives 0.44. That supports a large change's direction, and not its size. The other quantities are unchecked. No measured shift was compared for Ce. No measured shift was compared for Li.", "limits": "There is no silicon channel, gate metal or fixed charge, and the layer was put at the interface by hand. The potentials have no explicit long-range electrostatics. PET-MAD's energies favour large dipoles more than r²SCAN's do, so it probably exaggerates differences between layers. The slab's free faces can set its gap. The melt's height is fixed by an assumed volume for each oxide, which the added thickness mostly repeats.", "note": "This is one small glass. Its step scatters from glass to glass by 0.6 to 1.2 V, depending on the layer, so only the mean of many is a prediction. A state's shares are as the DFT code divides it among the atoms, and another division would give other shares.", "zero_of_the_shifts": "The blank only adds HfO₂ to HfO₂, which should shift nothing, yet its vacuum step lies 0.26 ± 0.05 V from that of the stack with no layer, for an unknown cause. So the zero of these shifts is unsure by about that much, and those from the blank were mostly more negative than the measured ones.", "threshold_shift_of_all_cells_V": {"mean": -0.729, "standard_error": 0.064, "cells": 121, "mean_from_the_stack_with_no_layer": -0.467}, "r2SCAN": {"vacuum_step_hafnia_less_silica_eV": -1.066, "slab_gap_eV": 1.131, "highest_filled_state_shares": {"O": 0.96, "Si": 0.0, "Hf": 0.04, "Li": 0.0, "Ce": 0.0}, "lowest_empty_state_shares": {"O": 0.04, "Si": 0.0, "Hf": 0.0, "Li": 0.0, "Ce": 0.96}, "threshold_shift_V": -0.527, "largest_force_left_eV_per_angstrom": 0.115, "dopants": {"Ce": {"effective_coordination_number": 4.83, "oxygen_bond_angstrom": 2.217, "share_of_its_oxygens_on_Si": 0.58, "share_of_its_oxygens_on_Hf": 0.58}, "Li": {"effective_coordination_number": 3.39, "oxygen_bond_angstrom": 1.997, "share_of_its_oxygens_on_Si": 0.67, "share_of_its_oxygens_on_Hf": 0.5}}, "Si_O_Si_bridges": 39, "oxygens_on_one_Si": 18, "O_O_bonds": 0}, "structure_from_the_learned_potentials": {"cell_angstrom": [10.5, 10.5, 29.0], "elements": "O O O Si O O Si O O Si Si Si O O Si Si O Si O Si O Si Si Si O O Si O Si O O O Si Si O O Si O O Si O O Si O O O O O O O O O O Si O Si Si O O Si O O O O O O O O Si O O O O O O O Hf Hf Hf Hf Hf Hf O Hf O Hf O O O O Hf O Hf O O O Hf O O Hf O O O O O O Hf Hf O O O O Hf Hf O O O O O O O O O O Hf O O O O O Hf Hf Hf Hf O Hf O Hf O O O O O Hf Li O Li O O Ce O O Ce Ce O O Ce O O Li Li O", "tags": "100100001000001110111101111100100010100001000010111100110001100001110101211222212111111212221122221122111111212121212111212221212211222212121221111111111111111111", "positions_angstrom": [[8.552, 9.434, 17.596], [1.394, 6.51, 7.709], [8.62, 4.161, 5.452], [10.05, 5.666, 10.727], [8.257, 10.079, 8.992], [5.277, 7.773, 5.924], [3.845, 8.242, 6.492], [9.301, 0.424, 6.89], [6.642, 6.517, 11.899], [4.896, 7.31, 9.202], [1.675, 0.043, 9.078], [8.517, 4.153, 8.58], [9.757, 8.275, 7.623], [2.667, 0.768, 8.041], [8.483, 10.228, 10.647], [6.917, 2.498, 11.382], [5.583, 2.174, 12.259], [6.628, 7.547, 6.778], [4.254, 6.068, 9.98], [4.022, 2.434, 11.822], [4.038, 2.153, 10.206], [8.367, 4.411, 15.219], [4.367, 3.67, 6.495], [6.329, 8.148, 11.629], [9.969, 10.113, 11.242], [4.093, 6.524, 16.331], [7.756, 5.456, 12.505], [0.154, 9.911, 14.229], [2.022, 5.938, 6.327], [6.277, 7.185, 8.345], [7.646, 9.033, 11.381], [3.202, 4.806, 6.36], [3.911, 0.792, 7.03], [8.727, 9.536, 7.541], [6.515, 2.699, 9.818], [3.847, 7.892, 8.096], [1.397, 1.54, 16.477], [3.892, 2.138, 6.072], [4.679, 3.568, 8.084], [0.535, 7.675, 8.43], [0.061, 2.708, 6.621], [7.497, 3.886, 12.02], [7.195, 4.681, 6.122], [7.486, 8.92, 6.71], [1.434, 8.998, 8.674], [0.747, 5.16, 5.61], [1.711, 2.546, 15.254], [3.81, 9.864, 6.249], [0.016, 6.975, 9.839], [7.911, 1.176, 11.409], [0.146, 1.929, 12.948], [3.486, 3.963, 12.046], [7.202, 4.192, 7.66], [10.064, 4.243, 6.272], [9.222, 6.034, 12.11], [4.158, 8.234, 13.646], [5.148, 2.332, 9.013], [7.341, 6.294, 6.061], [0.371, 0.977, 8.876], [3.935, 5.558, 15.023], [2.236, 0.09, 10.56], [2.702, 7.331, 5.737], [9.688, 4.899, 7.723], [8.979, 2.593, 8.697], [5.714, 4.137, 5.644], [0.828, 4.791, 11.195], [2.85, 8.701, 12.83], [8.753, 4.925, 9.971], [9.943, 1.676, 7.745], [4.165, 9.017, 15.067], [5.21, 1.019, 8.026], [5.342, 8.365, 10.378], [9.946, 0.962, 23.548], [5.365, 1.23, 15.485], [4.815, 2.092, 18.189], [1.197, 3.355, 21.532], [2.95, 4.772, 22.013], [1.197, 2.11, 23.12], [8.203, 7.354, 23.123], [0.667, 5.884, 15.942], [6.449, 4.773, 22.013], [8.312, 4.59, 18.932], [7.746, 6.552, 18.639], [8.341, 8.365, 19.36], [2.908, 9.952, 19.944], [2.794, 8.789, 16.627], [0.92, 5.007, 17.649], [8.208, 8.604, 21.541], [10.266, 1.1, 16.39], [1.199, 5.883, 21.733], [9.95, 10.018, 22.026], [1.201, 8.604, 21.54], [1.011, 3.746, 19.127], [9.982, 4.885, 19.939], [9.953, 8.651, 23.502], [2.948, 8.653, 23.496], [8.198, 2.107, 23.118], [2.947, 3.405, 23.488], [7.769, 2.892, 14.981], [5.946, 6.352, 17.362], [9.948, 3.403, 23.493], [4.698, 0.634, 21.729], [9.841, 10.208, 19.763], [2.497, 0.347, 16.289], [2.675, 7.909, 18.47], [2.892, 4.308, 19.768], [4.559, 8.721, 19.435], [1.112, 8.831, 19.38], [4.7, 5.887, 21.725], [7.654, 5.409, 14.131], [6.446, 3.404, 23.484], [5.368, 4.431, 17.626], [2.947, 10.021, 22.022], [5.988, 2.841, 16.384], [2.953, 6.21, 23.541], [4.521, 9.641, 17.651], [8.201, 0.631, 21.734], [7.797, 4.655, 16.773], [0.789, 9.387, 17.466], [4.877, 4.236, 15.106], [2.948, 0.964, 23.544], [9.987, 4.477, 14.966], [1.196, 0.632, 21.735], [4.696, 3.36, 21.53], [6.448, 10.022, 22.022], [1.434, 7.756, 15.586], [6.45, 6.21, 23.54], [5.573, 8.68, 12.955], [8.204, 3.355, 21.532], [8.201, 5.884, 21.729], [9.154, 0.939, 18.109], [4.74, 3.624, 19.335], [4.697, 2.11, 23.114], [4.702, 7.357, 23.119], [9.949, 6.208, 23.546], [9.95, 4.77, 22.018], [7.383, 1.463, 17.381], [1.2, 7.355, 23.124], [6.581, 4.338, 19.9], [6.451, 8.652, 23.493], [5.125, 6.913, 18.996], [4.7, 8.609, 21.537], [6.446, 0.964, 23.542], [9.988, 8.925, 15.954], [4.634, 5.639, 11.81], [8.25, 9.972, 15.028], [3.461, 0.821, 18.197], [9.49, 2.843, 18.653], [2.319, 5.195, 14.775], [1.522, 3.546, 13.31], [9.542, 7.039, 16.026], [4.256, 6.571, 13.724], [6.319, 9.912, 16.319], [1.374, 10.239, 12.409], [6.57, 7.903, 16.302], [1.596, 2.114, 18.005], [9.05, 1.09, 14.04], [10.132, 7.573, 19.491], [3.007, 1.586, 12.791], [2.693, 5.028, 10.363], [3.656, 0.976, 14.763], [6.486, 9.431, 19.802]]}, "structure_after_r2SCAN": {"cell_angstrom": [10.5, 10.5, 29.0], "elements": "O O O Si O O Si O O Si Si Si O O Si Si O Si O Si O Si Si Si O O Si O Si O O O Si Si O O Si O O Si O O Si O O O O O O O O O O Si O Si Si O O Si O O O O O O O O Si O O O O O O O Hf Hf Hf Hf Hf Hf O Hf O Hf O O O O Hf O Hf O O O Hf O O Hf O O O O O O Hf Hf O O O O Hf Hf O O O O O O O O O O Hf O O O O O Hf Hf Hf Hf O Hf O Hf O O O O O Hf Li O Li O O Ce O O Ce Ce O O Ce O O Li Li O", "tags": "100100001000001110111101111100100010100001000010111100110001100001110101211222212111111212221122221122111111212121212111212221212211222212121221111111111111111111", "positions_angstrom": [[8.386, 9.596, 17.328], [1.394, 6.51, 7.709], [8.62, 4.161, 5.452], [10.021, 5.692, 10.688], [8.257, 10.079, 8.992], [5.277, 7.773, 5.924], [3.845, 8.242, 6.492], [9.301, 0.424, 6.89], [6.631, 6.563, 11.78], [4.896, 7.31, 9.202], [1.675, 0.043, 9.078], [8.517, 4.153, 8.58], [9.757, 8.275, 7.623], [2.667, 0.768, 8.041], [8.474, 10.247, 10.63], [6.91, 2.53, 11.351], [5.576, 2.234, 12.231], [6.628, 7.547, 6.778], [4.269, 6.06, 9.96], [4.017, 2.472, 11.783], [4.04, 2.139, 10.187], [8.245, 4.476, 15.069], [4.367, 3.67, 6.495], [6.311, 8.194, 11.574], [9.969, 10.132, 11.182], [3.91, 6.653, 16.102], [7.722, 5.507, 12.411], [0.04, 10.088, 14.126], [2.022, 5.938, 6.327], [6.277, 7.185, 8.345], [7.643, 9.061, 11.367], [3.202, 4.806, 6.36], [3.911, 0.792, 7.03], [8.727, 9.536, 7.541], [6.521, 2.714, 9.79], [3.847, 7.892, 8.096], [1.218, 1.73, 16.295], [3.892, 2.138, 6.072], [4.679, 3.568, 8.084], [0.535, 7.675, 8.43], [0.061, 2.708, 6.621], [7.52, 3.915, 11.96], [7.195, 4.681, 6.122], [7.486, 8.92, 6.71], [1.434, 8.998, 8.674], [0.747, 5.16, 5.61], [1.569, 2.71, 15.061], [3.81, 9.864, 6.249], [0.0, 7.001, 9.832], [7.897, 1.2, 11.393], [0.094, 2.016, 12.755], [3.461, 4.005, 11.933], [7.202, 4.192, 7.66], [10.064, 4.243, 6.272], [9.217, 6.068, 12.079], [4.056, 8.303, 13.445], [5.148, 2.332, 9.013], [7.341, 6.294, 6.061], [0.371, 0.977, 8.876], [3.778, 5.665, 14.814], [2.26, 0.127, 10.544], [2.702, 7.331, 5.737], [9.688, 4.899, 7.723], [8.979, 2.593, 8.697], [5.714, 4.137, 5.644], [0.798, 4.798, 11.112], [2.778, 8.668, 12.547], [8.724, 4.958, 9.951], [9.943, 1.676, 7.745], [3.934, 9.167, 14.811], [5.21, 1.019, 8.026], [5.318, 8.414, 10.333], [9.747, 1.321, 23.249], [5.179, 1.388, 15.253], [4.619, 2.317, 17.941], [0.998, 3.714, 21.233], [2.751, 5.132, 21.714], [0.998, 2.469, 22.821], [8.004, 7.714, 22.824], [0.503, 6.0, 15.663], [6.25, 5.133, 21.714], [8.121, 4.77, 18.734], [7.58, 6.749, 18.377], [8.13, 8.567, 19.106], [2.717, 10.268, 19.631], [2.579, 8.954, 16.39], [0.78, 5.188, 17.376], [8.009, 8.963, 21.242], [10.086, 1.342, 16.192], [1.0, 6.242, 21.434], [9.751, 10.378, 21.727], [1.002, 8.963, 21.241], [0.824, 3.975, 18.902], [9.813, 5.17, 19.641], [9.754, 9.01, 23.204], [2.749, 9.012, 23.197], [7.999, 2.467, 22.819], [2.748, 3.764, 23.189], [7.64, 2.974, 14.8], [5.784, 6.556, 17.143], [9.748, 3.763, 23.194], [4.499, 0.993, 21.43], [9.665, 10.487, 19.489], [2.298, 0.525, 16.092], [2.496, 8.14, 18.256], [2.696, 4.606, 19.479], [4.376, 9.002, 19.155], [0.918, 9.09, 19.12], [4.501, 6.246, 21.426], [7.517, 5.496, 14.018], [6.247, 3.763, 23.185], [5.201, 4.642, 17.349], [2.748, 10.38, 21.723], [5.792, 2.981, 16.202], [2.754, 6.569, 23.242], [4.336, 9.842, 17.342], [8.002, 0.99, 21.435], [7.691, 4.73, 16.607], [0.587, 9.539, 17.181], [4.673, 4.319, 14.876], [2.749, 1.323, 23.245], [9.848, 4.517, 14.762], [0.997, 0.991, 21.436], [4.497, 3.72, 21.231], [6.249, 10.381, 21.722], [1.253, 7.872, 15.348], [6.251, 6.57, 23.242], [5.528, 8.746, 12.876], [8.005, 3.714, 21.233], [8.002, 6.243, 21.43], [8.944, 1.156, 17.882], [4.519, 3.883, 19.058], [4.498, 2.469, 22.815], [4.502, 7.716, 22.82], [9.75, 6.568, 23.246], [9.751, 5.129, 21.719], [7.172, 1.61, 17.146], [1.001, 7.715, 22.825], [6.336, 4.64, 19.628], [6.252, 9.012, 23.194], [4.972, 7.199, 18.735], [4.5, 8.968, 21.238], [6.247, 1.323, 23.243], [9.753, 9.006, 15.742], [4.617, 5.667, 11.77], [8.101, 10.132, 14.772], [3.27, 1.025, 17.964], [9.303, 3.029, 18.466], [2.165, 5.329, 14.508], [1.481, 3.636, 13.097], [9.349, 7.112, 15.743], [4.177, 6.647, 13.526], [6.119, 10.074, 16.018], [1.353, 10.269, 12.356], [6.384, 8.053, 16.007], [1.424, 2.322, 17.805], [9.011, 1.261, 13.918], [9.933, 7.849, 19.285], [2.97, 1.656, 12.733], [2.705, 5.06, 10.274], [3.455, 1.177, 14.629], [6.303, 9.713, 19.472]]}, "run_times": ["melt and quench of 2 cells with the learned potential PET-MAD, 64 runs (162 atoms): 2,129 to 5,358 s each on 4 vCPUs (AMD EPYC, Intel Xeon).", "r²SCAN relaxation, 128 runs (162 atoms): 332 to 5,263 s each on 16 vCPUs (AMD EPYC, Intel Xeon).", "HSE06 single point, 4 runs (162 atoms): 456 to 1,578 s each on 16 vCPUs (AMD EPYC, Intel Xeon)."]}